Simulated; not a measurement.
{"formula": "Pd2In3", "space_group": "P-3m1", "property": "relaxed structure and ground state", "method": {"name": "vdW-DF2", "program": "VASP 6.6.1", "in_general": "The crystal is relaxed with density functional theory in VASP, a plane-wave PAW code, using vdW-DF2, a nonlocal van der Waals functional, with spin. DFT starts from a learned potential's guess (PET-MAD or PET-OMat) where that lies near the starting structure, and from the starting structure too where the guess goes far. A few collinear magnetic orders are tried wherever a moment survives, and the relaxation keeps the starting symmetry unless such an order lowers it. All this is at 0 K, for perfectly ordered crystals, without zero-point energy, spin–orbit coupling or a Hubbard U. VASP gives the energies, forces and stresses, and our own optimiser moves the atoms and the cell, with the stress corrected for the finite cutoff."}, "structure": {"cell": {"a": 4.821, "c": 5.863}, "sites": [["Pd", "2d", "1/3", "2/3", 0.156], ["In", "1a", 0, 0, 0], ["In", "2d", "1/3", "2/3", 0.649]], "relaxed_in": "vdW-DF2", "starting_structure": "a calculated one from the Materials Project", "before_relaxation": {"space_group": "P-3m1", "cell": {"a": 4.561, "c": 5.564}, "sites": [["Pd", "2d", "1/3", "2/3", 0.15], ["In", "1a", 0, 0, 0], ["In", "2d", "1/3", "2/3", 0.6449]]}}, "values": {"volume_Å3_per_atom": 23.6, "density_g_per_cm3": 7.84, "formation_energy_eV_per_atom": -0.338, "band_gap_eV": 0.0, "magnetic_order": "none"}, "notes_on_the_results": {"notes": ["Relaxed Pd₂In₃: space group P-3m1, 5 atoms in the primitive cell, 23.60 Å³ per atom, 7.84 g/cm³", "Neighbours: Pd has 8 In at 2.89 to 3.01 Å and 3 Pd at 3.33 Å. In1 has 6 Pd at 2.93 Å and 6 In at 3.46 Å. In2 has 5 Pd (1 at 2.89, 1 at 2.97 and 3 at 3.01 Å) and 6 In (3 at 3.29 and 3 at 3.46 Å).", "Formation energy: −0.338 eV per atom, from fcc Pd (space group Fm-3m, ferromagnetic in vdW-DF2, unlike the real metal) and tetragonal In (space group I4/mmm).", "Magnetism: no moments. No lower state came from starting with parallel spins.", "Band gap (vdW-DF2): none, so it is a metal. The density of states at the Fermi level, averaged over about 0.1 eV, is 0.33 per eV per atom."]}, "run_times": {"this_calculation": ["VASP, vdW-DF2 single point, 4 runs (5 atoms): from 42 s (288 k-points, light settings) to 98 s (448 k-points) on 16 vCPUs, summing to 4.9 min.", "The learned potential PET-OMat, finite-difference Hessian to precondition DFT's relaxation, 2 runs (5 atoms): 8 to 9 s each on 4 vCPUs (AMD EPYC).", "VASP, vdW-DF2 relaxation, 2 runs (5 atoms): 2.8 min (243 k-points, 4 steps) and 4.4 min (448 k-points, 3 steps) on 16 vCPUs (AMD EPYC).", "VASP, vdW-DF2 single point with band energies (5 atoms, 448 k-points, bands at 117 k-points): 1.9 min on 16 vCPUs (AMD EPYC).", "Together these used 3.7 vCPU-hours."]}}